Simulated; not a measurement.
{"formula": "Ti2MnPt9", "space_group": "P4/mmm", "property": "altermagnetism and spin splitting", "method": {"name": "r²SCAN", "program": "dft", "known_error": "Its classing of a given order agreed with a second analysis for all 137 antiferromagnets in our tests, so it is as sure as the calculated order and structure."}, "notes": ["These values belong to the calculated collinear order, which may well not be the real one, and another order would have others.", "In the calculated order, spins are opposed in half of the Mn–Mn pairs at 3.92 Å and in all at 5.54 Å. The real crystal's pattern can be another.", "The values leave out spin–orbit coupling.", "The remaining notes are on the crystal's structure and ground state.", "r²SCAN can give a metal moments that are too large, or that the real one lacks, and can choose the wrong order."], "caution": "The crystal's structure or ground state is in some doubt; see the notes after the results.", "values": {"is_altermagnet": false, "largest_spin_moment_within_a_sphere_μB": 4.22}, "structure": {"cell": {"a": 3.92, "c": 11.743}, "sites": [["Ti", "2g", 0, 0, 0.3286], ["Mn", "1a", 0, 0, 0], ["Pt", "1c", 0.5, 0.5, 0], ["Pt", "2e", 0, 0.5, 0.5], ["Pt", "2h", 0.5, 0.5, 0.3349], ["Pt", "4i", 0, 0.5, 0.1703]], "relaxed_in": "r²SCAN", "starting_structure": "a calculated one from the Alexandria database"}, "ground_state": {"method": "r²SCAN", "program": "dft", "energy_above_hull_meV_per_atom": 0, "magnetic_order": "antiferromagnetic", "kind_of_order_is_decided_in_this_method": false}, "notes_on_the_results": {"notes": ["It isn't an altermagnet, since a translation takes one spin's atoms to the other's, which makes the two spins' bands the same at every k-point. None of the orders that were searched is one.", "The remaining notes are on the crystal's structure and ground state.", "The magnetic order is undecided, since the lowest states are too close to rank with confidence."]}}